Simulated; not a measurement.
{"formula": "Zr4AsTe5", "space_group": "C2/m", "property": "optical response and colour of a metal", "method": {"name": "r²SCAN+rVV10", "program": "dft", "known_error": "In our tests on 21 metals, its reflectance near 633 nm missed the measured one by 4 percentage points in the median, but by 19 to 28 in copper, TiN and AuAl₂, and in an earlier test by 38 in VN."}, "notes": ["The spectrum is that of independent particles, without local fields or spin–orbit coupling. The free electrons' damping isn't calculated, but taken as 0.1 eV. The transitions between bands are smeared by 0.1 eV, and their lifetimes, which would smooth peaks and dips, are left out.", "A reflectance is a flat surface's at normal incidence, and the colour is that of its mirror reflection in daylight. They and ε are means over polarisations. The film is free-standing and has that mean ε, and the sunlight is AM1.5G. The sphere is far smaller than the wavelength, and a value for a range is a mean over photon energy. The dip is the lowest clear local minimum from 390 to 750 nm, and its place is only rough.", "The lowest plasmon is taken as the first energy at which ε₁ rises through zero with an ε₂ under 2, or under 5 if that zero is sharp. The strongest peak of energy loss can lie far higher. Over 8 eV ε₁ often grazes zero, so the plasmon can be many eV wide, and another zero could have counted. Its energy hasn't been tested against measurement."], "structure": {"cell": {"a": 17.532, "b": 3.929, "c": 8.088, "beta": 102.14}, "sites": [["Zr", "4i", 0.1544, 0, 0.0733], ["Zr", "4i", 0.4998, 0, 0.2256], ["As", "2a", 0, 0, 0], ["Te", "2c", 0, 0, 0.5], ["Te", "4i", 0.329, 0, 0.1854], ["Te", "4i", 0.3334, 0, 0.6611]], "relaxed_in": "r²SCAN+rVV10", "starting_structure": "a calculated one from the Alexandria database"}, "values": {"unscreened_plasma_energy_of_free_electrons_eV": 2.37, "least_unscreened_plasma_energy_over_polarisations_eV": 1.23, "polarisation_of_plasmon_and_onset": "in the direction in which the crystal conducts best", "lowest_plasmon_eV": 17.5, "interband_onset_eV": null, "reflectance_percent": {"450 nm": 30, "550 nm": 40, "633 nm": 48, "650 nm": 49}, "permittivity_at_633_nm": {"ε1": -0.46, "ε2": 14}, "dip_in_reflectance": {"wavelength_nm": 450, "reflectance_percent": 30}, "interband_ε2": {"0.5 eV": 14, "0.75 eV": 7.7, "1 eV": 13, "1.25 eV": 21, "1.5 eV": 22, "2 eV": 13, "3 eV": 7.7, "5 eV": 9.3}, "plasmonic_quality_−ε1/ε2_at_633_nm": 0.03, "colour_CIELAB": {"L*": 70, "a*": 3, "b*": 13, "C*": 13}, "sunlight_absorbed_by_an_opaque_piece_percent": 55, "daylight_through_a_10_nm_film_percent": 40, "width_of_hyperbolic_range_eV": 0.25, "absorption_of_a_small_sphere_in_water_um2_per_um3": {"400 to 700 nm": 18, "700 to 1350 nm": 4.9}, "mean_interband_ε2_from_800_to_2500_nm": 15}, "ground_state": {"method": "r²SCAN+rVV10", "program": "dft", "energy_above_hull_meV_per_atom": 23, "magnetic_order": "none"}, "notes_on_the_results": {"notes": ["The free electrons' plasma energy is 2.37 eV (3.3 along b, 2.1 along a and 1.2 perpendicular to the ab plane). The plasmon is given for light polarised in the direction in which the crystal conducts best. That polarisation's ε₁ first rises through zero at 0.82 eV, but with an ε₂ of 12 that is too damped to count as a plasmon. The lowest zero that is sharp, or has little loss, is the plasmon at 17.50 eV.", "Up to 8 eV, the mean ε₂ of the transitions between bands has local peaks of 24 at 1.4 eV and 11 at 4.0 eV. For light polarised in the direction in which the crystal conducts best, the ε₂ of the transitions between bands is already over 1 at 0.3 eV, the lowest energy that is looked at, so no onset is given. A clear window, in which it stays under 1 just above the plasmon, is looked for only where the plasmon lies under 5 eV.", "At 633 nm, by axis, ε is −3.1 + 13i along b, −0.69 + 20i at 5° from c and 2.4 + 9.6i nearly perpendicular to the bc plane. Depending on the polarisation, the reflectance runs from 37 to 54%, a contrast of 17 points.", "Between 0.5 and 5 eV, a small sphere of it in water absorbs with its most prominent peak at 2.52 eV, where its cross-section for each volume is 22 μm² per μm³ and ε is 1.8 + 6.2i for the polarisation that absorbs most. By 5 eV that cross-section has risen further, to 48. The sphere's plasmon needs ε₁ near −3.5 and a small ε₂.", "From 0.39 eV to 0.64 eV the crystal is hyperbolic: ε₁ is negative for one polarisation and positive for another, and in both larger in size than ε₂. The loss matters least at 0.53 eV, where ε is −30 + 19i along b and 15 + 8.9i perpendicular to the ab plane. Its lower end is set by the positive ε₁, and just beyond it ε is 11 + 11i perpendicular to the ab plane. Its upper end is set by the negative ε₁, and just beyond it ε is −13 + 14i along b."]}, "run_times": {"this_property": ["r²SCAN+rVV10 single point with independent-particle optics (10 atoms, 240 k-points, 120-point k-mesh for the optics, 167 bands, k·p interpolation between the k-points): 45 s on 16 vCPUs (AMD EPYC)."]}}